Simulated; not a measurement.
{"title": "Self-diffusion of Mo in MoP, by Mo vacancies", "series": ["Guests in MoP, on the Mo site"], "method": "Plane-wave PAW DFT in our DFT code, in a neutral periodic cell of the ideal crystal, of fixed size, at 0 K, with no zero-point energy or spin–orbit coupling. The learned potential PET-OMat-S 1.0 proposed starting structures, and gives none of the values. r²SCAN relaxed them with quicker settings: a 2×2×2 k-mesh, a smearing of 0.2 eV, coarser grids, larger cores for a host's late metals, and plane waves that fade out around 390 eV. r²SCAN's energies are single points at those structures, on a 5×5×5 mesh (interpolated from a coarser one) with that cutoff at 450 eV and a search for lower electronic and magnetic states, and are extrapolated from a smearing of 0.1 eV to none. PBEsol, RPBE and optB86b-vdW gave single points on the coarse mesh, with spin only where r²SCAN has moments and with those structures stretched to each one's own lattice, and take r²SCAN's correction for the mesh. ", "search": "The potential found 13 forms and tried 82 paths between them. r²SCAN then made 14 relaxations, screened the saddles that could matter by single points, and made 9 climbing-image elastic bands, from bent starts. No saddle's vibrations were calculated. The search allows one vacancy, within 5.8 Å of the guest, and at most one host atom on a wrong site, so it leaves out clusters of vacancies. This is diffusion through the perfect lattice, while in a real film grain boundaries are often much faster.", "definitions": "The guest is one marked atom of the host's. The migration barrier is the highest saddle of the lowest path found on which the guest can travel without end, over the defect's lowest form. The activation energy also has the cost of making the vacancy. A removed host atom goes to a reservoir at either of two limits. Each is where the host meets that pure element (body-centred cubic Mo; black P) or, if that comes first, where the other element's vacancies cost nothing. Each method has its own limits, which are named as in r²SCAN. These are outer bounds, which ignore antisites, the host's other compounds and any that the guest would form. A relaxation volume is by how much the defect would swell the crystal at a fixed shape (which the bulk modulus also assumes), and directions are on the conventional cell's three axes.", "known_errors": "Against measurements, the main method's activation energies with equilibrium vacancies, taken at a pure element's chemical potential or midway between the two and not at these records' narrower limits, were 51% off on average (2.25 eV, and at worst 101% too high, for Mo in MoSi₂) for 10 cases in TiC, ZrC, NbC, NiAl, MoSi₂, TiSi₂, CoSi₂ and TiN, and 9 were too high. That misses our mark for the values. The other functionals erred alike. The cell's size and the search's limits explain a part. The rest, which wasn't tested, is probably that real samples are off stoichiometry, and diffuse by clusters of defects or along boundaries. So diffusion in a real film may be many decades faster. The barrier wasn't checked apart from the other terms. In tests, a final mesh 1.6 times as dense moved 9 barriers by 0.01 eV on average (0.4% of their size, and 0.03 eV at most), and 21 vacancies' formation energies by 0.03 eV on average (1.4% of their size, and 0.13 eV at most). Cells of twice the size moved 14 barriers by 0.09 eV on average (3.0% of their size, and 0.39 eV at most), and 12 vacancies' formation energies by 0.07 eV on average (2.3% of their size, and 0.29 eV at most). VASP in our DFT code's place moved 7 barriers by 0.01 eV on average (0.3% of their size, and 0.02 eV at most), and 4 vacancies' formation energies by 0.01 eV on average (0.3% of their size, and 0.02 eV at most). The search can miss a lower path or form. Of 53 routes that a test searched again, twice as hard and with other potentials, 4 ended with a saddle or a resting form over 0.1 eV lower, and 2 with one that much higher, by up to 23% of the barrier. ", "doubts": ["Some of these results are doubtful; see the notes after them."], "host": {"name": "MoP", "structure": "WC type", "space_group": "P-6m2 (187)", "r²SCAN lattice constants, Å": [3.236, 3.236, 3.181], "r²SCAN bulk modulus, GPa": 233, "supercell": "128 sites, at least 12.73 Å from their images", "formation energy, eV per atom": {"r²SCAN": -0.71, "PBEsol": -0.76, "RPBE": -0.63, "optB86b-vdW": -0.69}, "r²SCAN mean Bader charges, e": {"Mo": 0.81, "P": -0.81}, "r²SCAN chemical potentials, in eV from the pure elements'": {"Mo-rich": {"Mo": 0.0, "P": -1.41}, "P-rich": {"Mo": -1.41, "P": 0.0}}}, "values": {"migration barrier, eV": {"r²SCAN": 3.98, "PBEsol": 4.15, "RPBE": 3.83, "optB86b-vdW": 3.98}, "vacancy's formation energy, eV": {"against pure Mo": {"r²SCAN": 2.31, "PBEsol": 2.41, "RPBE": 2.08, "optB86b-vdW": 2.24}, "Mo-rich": {"r²SCAN": 2.31, "PBEsol": 2.41, "RPBE": 2.08, "optB86b-vdW": 2.24}, "P-rich": {"r²SCAN": 0.9, "PBEsol": 0.88, "RPBE": 0.82, "optB86b-vdW": 0.87}}, "activation energy with equilibrium vacancies, eV": {"Mo-rich": {"r²SCAN": 6.29, "PBEsol": 6.56, "RPBE": 5.91, "optB86b-vdW": 6.22}, "P-rich": {"r²SCAN": 4.87, "PBEsol": 5.03, "RPBE": 4.66, "optB86b-vdW": 4.84}}, "directions": "That barrier is for travel within the (0 0 1) plane or any equivalent. A vacancy that goes further than 5.8 Å from the guest wasn't tried, and might open more directions at that barrier.", "migration barrier in all three dimensions (an upper bound), eV": {"r²SCAN": 5.43, "PBEsol": 5.75, "RPBE": 5.16, "optB86b-vdW": 5.5}, "agreement": "r²SCAN, PBEsol, RPBE and optB86b-vdW put the migration barrier from 3.83 to 4.15 eV, a spread of 8% of r²SCAN's value."}, "rates": {"about": "Each is log₁₀ of a rate in s⁻¹, as ν exp(−E/kT) with that functional's energy. ν is 8.4 THz, the frequency in a sine-shaped well of the limiting hop's r²SCAN height, length and mass. That leaves out the entropy and the number of equivalent hops, which can add two or more decades, and an error of 0.1 eV is 0.75 decades at 400 °C.", "one vacancy's passages over the highest saddle": {"100 °C": {"r²SCAN": -40.8, "PBEsol": -43.1, "RPBE": -38.9, "optB86b-vdW": -40.8}, "400 °C": {"r²SCAN": -16.9, "PBEsol": -18.1, "RPBE": -15.8, "optB86b-vdW": -16.9}, "800 °C": {"r²SCAN": -5.8, "PBEsol": -6.6, "RPBE": -5.1, "optB86b-vdW": -5.8}}}, "the lowest form, in r²SCAN": {"form": "The guest is on a site of Mo, 0.0 Å from its centre. Empty site: Mo (5.6 Å from the guest).", "guest's nearest atoms' distances, Å": {"P": [2.45, 2.45, 2.45, 2.45, 2.46, 2.46]}, "guest's Bader charge, e": 0.81, "guest's Bader volume, Å³": 13.6, "guest's moment, μB": 0.0, "relaxation volume, Å³": -2.9, "atoms around the guest (x y z from it, Å)": "P 1.61 -0.93 1.59; P 1.61 -0.93 -1.59; P 0.00 1.86 -1.59; P 0.00 1.86 1.59; P -1.62 -0.93 1.59; P -1.62 -0.93 -1.59; Mo 0.00 0.00 3.18; Mo 0.00 0.00 -3.19; Mo 3.23 0.00 0.00; Mo 1.61 2.80 0.00; Mo 1.61 -2.80 0.00; Mo -1.62 2.80 0.00; Mo -3.24 0.00 0.00; Mo -1.62 -2.80 0.00"}, "the highest saddle, in r²SCAN": {"on a hop in which": "the guest moves 1.67 Å", "guest's nearest atoms' distances, Å": {"P": [2.28, 2.28, 2.54, 2.54, 2.93, 2.93], "Mo": [2.65]}, "guest's Bader charge, e": 0.89, "guest's Bader volume, Å³": 15.0, "guest's moment, μB": 1.5, "relaxation volume, Å³": 4.0, "guest's moment in the other methods, μB": {"PBEsol": 0.0, "RPBE": 0.74, "optB86b-vdW": 0.0}, "atoms around the guest (x y z from it, Å)": "P -0.99 1.12 -1.73; P -0.99 1.12 1.73; P 0.76 -1.85 -1.56; P 0.76 -1.85 1.56; Mo 2.46 -0.97 0.00; P 2.29 0.97 -1.54; P 2.29 0.97 1.54; Mo -2.57 1.97 0.00; Mo -0.87 -0.88 -3.13; Mo -0.87 -0.88 3.14; P -2.46 -1.81 -1.58; P -2.46 -1.81 1.58"}, "path": {"about": "Energies here are r²SCAN's with the quicker settings, over form A, which is the lowest with the final ones. These hops can be repeated without end, and each round advances the guest by 2.8 Å along [2 1 0] on average.", "forms": {"A": {"energy, eV": 0.0, "form": "The guest is on a site of Mo, 0.0 Å from its centre. Empty site: Mo (5.6 Å from the guest)."}, "B": {"energy, eV": 0.0, "form": "The guest is on a site of Mo, 0.01 Å from its centre. Empty site: Mo (3.2 Å from the guest)."}, "C": {"energy, eV": 3.76, "form": "The guest is on a site of Mo, 0.11 Å from its centre. Empty or shared sites: Mo (3.3 Å from the guest), Mo (3.3 Å from the guest). An atom of Mo (3.3 Å from the guest) lies off the sites, 2.27 Å from an atom of P."}, "D": {"energy, eV": 3.78, "form": "The guest is on a site of Mo, 0.22 Å from its centre. Empty or shared sites: Mo (3.4 Å from the guest), Mo (3.4 Å from the guest). An atom of Mo (2.7 Å from the guest) lies off the sites, 2.27 Å from an atom of P."}, "E": {"energy, eV": 3.78, "form": "The guest lies off the sites, 1.65 Å from the nearest. Empty sites: Mo (1.7 Å from the guest), Mo (1.7 Å from the guest)."}}, "hops": [{"from": "B", "to": "C", "in which": "an atom of Mo moves 1.66 Å", "top, eV": 3.92}, {"from": "C", "to": "B", "in which": "an atom of Mo moves 1.66 Å", "top, eV": 3.92}, {"from": "B", "to": "D", "in which": "an atom of Mo moves 1.67 Å", "top, eV": 3.92}, {"from": "D", "to": "B", "in which": "an atom of Mo moves 1.67 Å", "top, eV": 3.92}, {"from": "B", "to": "E", "in which": "the guest moves 1.67 Å", "top, eV": 3.92}, {"from": "E", "to": "B", "in which": "the guest moves 1.67 Å", "top, eV": 3.92}]}, "notes_on_the_results": {"doubts": ["The final run for the highest saddle fell 0.08 eV into another electronic or magnetic state, and the atoms weren't relaxed again.", "With the final settings the highest saddle has forces of up to 0.87 eV/Å, so its energy may be a little high.", "The final run for another saddle fell 0.08 eV into another electronic or magnetic state, and the atoms weren't relaxed again."]}, "run_times": ["r²SCAN relaxation of the perfect supercell, in our DFT code (128 atoms): 72 s on 16 vCPUs (AMD EPYC).", "r²SCAN single points at the full cutoff, on the fine mesh with a search for lower electronic states, and on the coarse mesh, in our DFT code (128 atoms): 1,116 s on 16 vCPUs (Intel Xeon).", "single points in PBEsol, RPBE, optB86b-vdW, in our DFT code, 3 runs (127 to 128 atoms): 131 to 15,401 s each on 8 vCPUs (AMD EPYC).", "relaxations of a reference crystal or molecule in each functional, in our DFT code, 6 runs (1 to 8 atoms): 5 to 62 s each on 8 vCPUs (AMD EPYC).", "a search for forms and paths with the learned potential PET-OMat-S 1.0, which only proposes structures (127 atoms): 958 s on 8 vCPUs (AMD EPYC).", "a stretch of the search for the lowest path, which is many r²SCAN relaxations and elastic bands, in our DFT code, 2 runs (127 atoms): 1,761 to 3,521 s each on 16 vCPUs (AMD EPYC).", "r²SCAN single points at the full cutoff, on the fine mesh with a search for lower electronic states, and on the coarse mesh, in our DFT code, 10 runs (127 atoms): 407 to 1,345 s each on 32 vCPUs (AMD EPYC, Intel Xeon).", "single points in HSE06, in our DFT code (127 atoms): 136 s on one H200.", "a search for single sites' forms with the learned potential PET-OMat-S 1.0, which only proposes structures (127 atoms): 412 s on 4 vCPUs (AMD EPYC).", "r²SCAN relaxations of one site, in our DFT code (127 atoms): 73 s on 8 vCPUs (AMD EPYC)."]}